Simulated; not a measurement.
{"formula": "CoPd6Pt", "space_group": "C2/m", "property": "magnetic moments under pressure", "method": {"name": "r²SCAN, from cells of slightly less and more volume with the shape and atoms relaxed, at 0 K", "program": "dft", "known_error": "In our tests of r²SCAN on three strongly magnetic metals, the net moment's fall with pressure was within 12% of the measured one in two of them, but three times too small in YFe₂, and in 29 crystals whose d ln m/d ln V was 1 or more, another meta-GGA found no magnetic order in half, and typically differed by a factor of two in the rest."}, "notes": ["The values leave out spin–orbit coupling.", "The remaining notes are on the crystal's structure and ground state.", "r²SCAN puts the magnetic metals Cr, Fe and Co too low in energy beside many of their compounds, so one that has been made can seem unstable, most of all where that element is among its competing phases.", "r²SCAN can give a metal moments that are too large, or that the real one lacks, and can choose the wrong order."], "caution": "Some of these results are doubtful; see the notes after them.", "values": {"log_moment_slope_with_log_volume": 0.4, "hydrostatic_bulk_modulus_GPa": 189}, "structure": {"cell": {"a": 8.679, "b": 3.888, "c": 7.755, "beta": 116.57}, "sites": [["Co", "2a", 0, 0, 0], ["Pd", "4i", 0.2484, 0, 0.3702], ["Pd", "4i", 0.2505, 0, 0.8782], ["Pd", "4i", 0.4993, 0, 0.7566], ["Pt", "2c", 0, 0, 0.5]], "relaxed_in": "r²SCAN", "starting_structure": "a calculated one from the Alexandria database"}, "ground_state": {"method": "r²SCAN", "program": "dft", "energy_above_hull_meV_per_atom": 28, "magnetic_order": "ferromagnetic"}, "notes_on_the_results": {"notes": ["With 2% less and more volume (steps of 0.02 in ln V), and the shape and atoms relaxed, in the same magnetic order, the pressure changes by +3.98 and −3.57 GPa, which is a bulk modulus of 189 GPa. Each 1% of volume changes a by 0.32%, b by 0.36% and c by 0.31%, and the angles too.", "The integral of the spin density's size, which is 0.63 μB per atom, changes by −0.88% when squeezed and by +0.71% when stretched, so d ln m/d ln V is 0.40. The net moment changes by −0.044 and +0.037 μB per formula unit.", "Its elastic constants didn't settle whether the structure is mechanically stable, and these results are for it with its symmetry kept."]}, "run_times": {"this_property": ["r²SCAN relaxation in a fixed cell, 9 runs (8 atoms, 810 k-points, spin-polarised): from 34 s (3 steps) to 80 s (2 steps) on 16 vCPUs, summing to 8.6 min."]}}